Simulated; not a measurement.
{"formula": "SrCO3", "space_group": "Pnma", "property": "relaxed structure and ground state", "method": {"name": "LDA", "program": "dft", "in_general": "The crystal is relaxed with density functional theory in a plane-wave PAW code, using LDA, the local density approximation, with spin. DFT starts from a learned potential's guess (PET-MAD or PET-OMat) where that lies near the starting structure, and from the starting structure too where the guess goes far. A few collinear magnetic orders are tried wherever a moment survives, and the relaxation keeps the starting symmetry unless such an order lowers it. All this is at 0 K, for perfectly ordered crystals, without zero-point energy, spin–orbit coupling, a Hubbard U or long-range dispersion forces.", "caveats": ["Its PAW files were made for PBE, and in tests two programs' LDA formation energies typically differed by 0.01 eV per atom, and by 0.02 in oxides."]}, "structure": {"cell": {"a": 5.785, "b": 5.029, "c": 8.31}, "sites": [["Sr", "4c", 0.2435, 0.25, 0.0836], ["C", "4c", 0.0901, 0.25, 0.7419], ["O", "4c", 0.0999, 0.25, 0.5879], ["O", "8d", 0.0907, 0.0293, 0.8195]], "relaxed_in": "LDA", "starting_structure": "a measured one from the Crystallography Open Database", "before_relaxation": {"space_group": "Pnma", "cell": {"a": 6.02, "b": 5.093, "c": 8.376}, "sites": [["Sr", "4c", 0.2417, 0.25, 0.0841], ["C", "4c", 0.08, 0.25, 0.742], ["O", "4c", 0.095, 0.25, 0.587], ["O", "8d", 0.088, 0.031, 0.819]]}}, "values": {"volume_Å3_per_atom": 12.09, "density_g_per_cm3": 4.06, "formation_energy_eV_per_atom": -2.6, "band_gap_eV": 4.3, "least_direct_gap_eV": 4.33, "magnetic_order": "none"}, "measured": ["Measured at an unlisted temperature: a = 6.020 Å, b = 5.093 Å and c = 8.376 Å (Pannhorst and Löhn, Zeitschrift für Kristallographie 131, 455, 1970; COD 9008198). The relaxed volume is 5.9% smaller. In the measured cell, the relaxed fractional coordinates put every atom within 0.07 Å of its measured place."], "notes_on_the_results": {"notes": ["Relaxed SrCO₃: space group Pnma, 20 atoms in the primitive cell, 12.09 Å³ per atom, 4.06 g/cm³", "Neighbours: Sr has 9 O at 2.51 to 2.67 Å. C has 3 O at 1.28 Å. O1 has 1 C at 1.28 Å and 3 Sr (1 at 2.51 and 2 at 2.67 Å). O2 has 1 C at 1.28 Å and 3 Sr (1 at 2.52, 1 at 2.59 and 1 at 2.61 Å). The shortest Sr–C distance is 2.98 Å.", "Formation energy: −2.600 eV per atom, from fcc Sr (space group Fm-3m), graphite (space group P6_3/mmc) and O₂ molecules.", "Magnetism: no moments survive from a start with parallel spins.", "Band gap (LDA): 4.30 eV, indirect, from the zone-boundary point k = (0.5, 0, 0) to Γ. The least direct gap is 4.33 eV, at Γ. Here k is in the reciprocal axes of the conventional cell."]}, "run_times": {"this_calculation": ["LDA single point, 2 runs (20 atoms): 7 s (36 k-points, spin-polarised) and 18 s (180 k-points) on 4 vCPUs.", "LDA relaxation (20 atoms, 36 k-points, 9 steps): 21 s on 4 vCPUs (AMD EPYC).", "LDA single point with band energies, 2 runs (20 atoms, 36 k-points): 13 s (bands at 14 k-points) and 15 s (bands at 69 k-points) on 4 vCPUs.", "Together these used 4.9 vCPU-minutes."]}}